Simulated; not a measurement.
{"formula": "Sr8Fe2Ru2O13", "space_group": "C2/m", "property": "orbital make-up of the electronic states", "method": {"name": "r²SCAN+U (U = 2.5 eV on Fe), with Löwdin's projections of the states", "program": "our DFT code", "known_error": "In our tests on eleven compounds of Cr to Ni, VASP's U, which acts on other orbitals than our DFT code's, gave the d states 1 to 9 points more of the valence edge, in one made the lowest empty state another band's, and moved the d states' centre up by up to 0.4 eV and the anion's p down by up to 0.6 in the five where those were compared, while another choice of orbitals often changes a share by 10 to 60% of itself."}, "notes": ["Our DFT code projects the states on free atoms' orbitals, made orthogonal by Löwdin's method, and our own script averages over energy, so counts and shares are approximate.", "A shell's centre is the mean energy of the middle 80% of its filled states, over all its element's atoms, and its marks are the means around their 10% and 90% points. Its count includes its share of the bonds, so a formally empty shell has one too.", "What a shell has below the lowest energy that is counted, as in the 2s bands of N, O and F, is left out, so its count can be short.", "Energies are from the valence-band top, and states are counted down to −12 eV. A shell may have gaps between its marks, so its centre is a mean and needn't be a level. Weight in a distant band can pull a mark far out, and the centre too.", "The U lowers the filled states of the shell that it acts on and raises the empty ones, so these figures depend on its size.", "The shares of the highest filled and the lowest empty state are means over any states that are degenerate with them. Those within 0.3 eV can differ, since a flatter band nearby can outweigh that state.", "The rest of the states lies in shells that aren't named, such as most elements' outer s, or in no orbital, as between the atoms. Most metals' empty p shells aren't projected on, so their neighbours' counts and shares take in part of that weight.", "The empty d shell of Sr is projected on for the shares, and not for the counts.", "The d shell of Sr is wide enough to take in part of the neighbours' states, so its weight in the filled states can be too high.", "The remaining notes are on the crystal's structure and ground state.", "r²SCAN+U can choose the wrong magnetic order, or give one to a crystal that really has none."], "caution": "The crystal's structure or ground state is in some doubt; see the notes after the results.", "values": {"filled_shells": {"Fe 3d": {"electrons_per_atom": 5.7, "centre_eV": -6.68, "lower_mark_eV": -8.0, "upper_mark_eV": -2.9}, "Ru 4d": {"electrons_per_atom": 6.6, "centre_eV": -2.43, "lower_mark_eV": -6.2, "upper_mark_eV": -0.3}, "O 2p": {"electrons_per_atom": 5.2, "centre_eV": -3.62, "lower_mark_eV": -6.1, "upper_mark_eV": -2.1}}, "shares_within_0.3_eV_of_the_valence_band_top_percent": {"Ru 4d": 71, "O 2p": 24, "Sr 4d": 5, "the rest": 1}, "shares_within_0.3_eV_of_the_conduction_band_bottom_percent": {"Ru 4d": 65, "O 2p": 20, "Sr 4d": 7, "Fe 3d": 6, "the rest": 3}, "shares_of_the_highest_filled_state_percent": {"Ru 4d": 73, "O 2p": 23, "Sr 4d": 4, "the rest": 1}, "shares_of_the_lowest_empty_state_percent": {"Ru 4d": 54, "O 2p": 17, "Fe 3d": 13, "Sr 4d": 12, "the rest": 5}}, "structure": {"cell": {"a": 11.691, "b": 12.908, "c": 5.385, "beta": 114.85}, "sites": [["Sr", "8j", 0.1229, 0.347, 0.8687], ["Sr", "8j", 0.1262, 0.1456, 0.3725], ["Fe", "4i", 0.1243, 0, 0.8734], ["Ru", "4i", 0.3766, 0, 0.6308], ["O", "2a", 0, 0, 0], ["O", "2b", 0, 0.5, 0], ["O", "2c", 0, 0, 0.5], ["O", "4i", 0.2669, 0, 0.2491], ["O", "8j", 0.1235, 0.337, 0.3702], ["O", "8j", 0.1369, 0.1556, 0.8636]], "relaxed_in": "r²SCAN+U (U = 2.5 eV on Fe)", "starting_structure": "a calculated one from the Alexandria database"}, "ground_state": {"method": "r²SCAN+U", "program": "our DFT code", "energy_above_hull_meV_per_atom": 73, "magnetic_order": "antiferromagnetic"}, "notes_on_the_results": {"notes": ["The remaining notes are on the crystal's structure and ground state.", "Against the structure on which the magnetic orders were first compared, the lowest one's relaxation strains the crystal by up to 2.1% and shifts atoms by up to 0.06 Å.", "The crystal has moments on Ru, which has no U, and in our tests on such compounds the gap in r²SCAN+U was typically a third of HSE06's.", "The ground state leaves out spin–orbit coupling, which is strong on Ru, and can change or remove the moments, and with them the order and any gap."]}, "run_times": {"this_property": ["Our DFT code, r²SCAN+U single point with density of states, 2 runs (25 atoms, 96 k-points, 588-point k-mesh for the density of states, spin-polarised): 5.5 to 5.8 min each on 16 vCPUs (AMD EPYC).", "Of these, the runs added for the analysis of the shells (methods run: r²SCAN+U) used 87 vCPU-minutes.", "Of these, the runs added for the analysis of the band edges (methods run: r²SCAN+U) used 93 vCPU-minutes.", "A calculation may also rest on runs that weren't added for it."]}}